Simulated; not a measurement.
{"formula": "Sc2Ru5B2As", "space_group": "P4/mbm", "property": "relaxed structure and formation energy", "method": {"name": "r²SCAN", "program": "dft", "known_error": "On alloys and other crystals with few anions or none in our tests, it missed measured formation enthalpies by 0.05 eV per atom and volumes by 1.5% on average. Its competing phases and elements may have used any of our builds. Put on one zero, their energies agreed within 0.13 meV per atom in nine of ten, but about one magnetic run in fifty ended in another state."}, "notes": ["A learned potential took the relaxation's first steps, and DFT finished it. No distortion of lower symmetry was looked for, except any that an order of spins or orbitals brings, so the crystal may be unstable against one.", "The hull is built from a list of measured and predicted phases of these elements, in the same method. Most of those were relaxed by a learned potential and then loosely by DFT, which in a few left the potential's cell as it was.", "In our tests the cohesive energies of 22 transition metals missed by 0.4 eV per atom on average, and a compound carries its elements' errors in proportion.", "The states at the Fermi level are averaged over about 0.1 eV.", "A label such as Ru1 counts that element's sites, in the structure's order.", "Our list of phases has no other structure of this formula, so none was compared."], "structure": {"cell": {"a": 9.301, "c": 3.006}, "sites": [["Sc", "4g", 0.1734, 0.6734, 0], ["Ru", "2c", 0, 0.5, 0.5], ["Ru", "8j", 0.0713, 0.2118, 0.5], ["B", "4g", 0.3768, 0.8768, 0], ["As", "2a", 0, 0, 0]], "relaxed_in": "r²SCAN", "before_relaxation": {"source": "a calculated one from the Alexandria database", "space_group": "P4/mbm", "cell": {"a": 9.366, "c": 3.03}, "sites": [["Sc", "4g", 0.1738, 0.6738, 0], ["Ru", "2c", 0, 0.5, 0.5], ["Ru", "8j", 0.071, 0.2125, 0.5], ["B", "4g", 0.3766, 0.8766, 0], ["As", "2a", 0, 0, 0]]}}, "values": {"formation_energy_eV_per_atom": -0.651, "energy_above_hull_meV_per_atom": 45, "cohesive_energy_eV_per_atom": 6.13, "band_gap_eV": 0.0, "states_at_fermi_level_per_eV_per_atom": 0.54, "unenhanced_sommerfeld_coefficient_mJ_per_K2_per_mol_of_atoms": 1.28, "density_g_per_cm3": 8.83, "volume_Å3_per_atom": 13.0, "magnetic_order": "none", "dimensions_of_bonding": 3, "is_polar": false, "nearest_neighbours_Å": {"Ru–B": 2.2, "Ru–As": 2.57, "Sc–B": 2.68}, "neighbours": {"Sc": "3 B (1 at 2.68 and 2 at 2.80 Å), 10 Ru (2 at 2.73, 4 at 2.83 and 4 at 2.93 Å) and 2 Sc at 3.01 Å", "Ru1": "4 B at 2.21 Å, 4 Sc at 2.73 Å and 6 Ru (4 at 2.76 and 2 at 3.01 Å)", "Ru2": "2 B at 2.20 Å (86° apart), 2 As at 2.57 Å, 6 Ru at 2.76 to 3.01 Å and 4 Sc (2 at 2.83 and 2 at 2.93 Å)", "B": "6 Ru (4 at 2.20 and 2 at 2.21 Å) and 3 Sc (1 at 2.68 and 2 at 2.80 Å)", "As": "8 Ru at 2.57 Å [AsRu₈ cube]"}, "lowest_mixture_of_other_formulas": [{"formula": "Sc2Ru5B4", "space_group": "Pbam", "share_of_atoms": 0.55, "formation_energy_eV_per_atom": -0.683, "structure_is_from": "the Materials Project"}, {"formula": "ScRuAs", "space_group": "Ima2", "share_of_atoms": 0.3, "formation_energy_eV_per_atom": -1.068, "structure_is_by_analogy": true}, {"formula": "Ru", "share_of_atoms": 0.15}], "energy_above_that_mixture_meV_per_atom": 45}, "notes_on_the_results": {"notes": ["The formation energy is relative to hcp Sc (ferromagnetic in r²SCAN, unlike the real metal; the moments lower that metal by about 40 meV per Sc atom), hcp Ru, α-rhombohedral B and black As (not its usual form).", "No lower state came from starting with parallel spins."]}, "run_times": {"relaxation_and_ground_state": ["The learned potential PET-MAD, first guess at the structure, which DFT may not use (20 atoms): 12 s on 4 vCPUs (AMD EPYC).", "r²SCAN single point, 4 runs (20 atoms): from 21 s (126 k-points, light settings) to 53 s (126 k-points, spin-polarised, light settings) on 4 vCPUs (Intel Xeon), summing to 2.1 min.", "r²SCAN single point (20 atoms, 352 k-points): 19 s on 16 vCPUs (Intel Xeon).", "r²SCAN relaxation, 2 runs (20 atoms): 13 s (144 k-points, 6 steps) and 19 s (352 k-points, 3 steps) on 16 vCPUs.", "r²SCAN single point with band energies (20 atoms, 162 k-points, bands at 114 k-points): 19 s on 16 vCPUs (Intel Xeon).", "Together these used 28 vCPU-minutes."]}}